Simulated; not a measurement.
{"formula": "Sr2IrGa6", "space_group": "P-3m1", "property": "electric field gradients and quadrupole couplings", "method": {"name": "r²SCAN", "program": "dft", "known_error": "These runs use's own PAW data, which differ from the ground state's."}, "notes": ["The gradients are for atoms at rest. Vzz is the tensor's principal value of largest size. A coupling is the size of eQVzz/h, for the isotope's tabulated quadrupole moment Q (Stone, IAEA, INDC(NDS)-0833, 2021).", "Spin–orbit coupling is left out, which can move the gradients at and beside Ir. In our tests it moved some heavy elements' by next to nothing, and Bi's in Bi₂Se₃ by over half."], "caution": "Some of these results are doubtful; see the notes after them.", "values": {"sites": {"Sr": {"Vzz_1e21_V_per_m2": 2.06, "asymmetry": 0.0, "isotope": "87Sr", "quadrupole_coupling_size_MHz": 15.2, "highest_NQR_line_MHz": 2.53}, "Ir": {"Vzz_1e21_V_per_m2": -7.64, "asymmetry": 0.0, "Vzz_axis": "along c", "isotope": "191Ir", "quadrupole_coupling_size_MHz": 151, "highest_NQR_line_MHz": 75.4}, "Ga": {"Vzz_1e21_V_per_m2": -9.05, "asymmetry": 0.1, "isotope": "69Ga", "quadrupole_coupling_size_MHz": 37.4, "highest_NQR_line_MHz": 18.7}}}, "structure": {"cell": {"a": 5.988, "c": 5.853}, "sites": [["Sr", "2d", "1/3", "2/3", 0.1568], ["Ir", "1a", 0, 0, 0], ["Ga", "6i", 0.1672, 0.8328, 0.672]], "relaxed_in": "r²SCAN", "starting_structure": "a calculated one from the Alexandria database"}, "ground_state": {"method": "r²SCAN", "program": "dft", "energy_above_hull_meV_per_atom": 98, "magnetic_order": "none"}, "notes_on_the_results": {"notes": ["By Löwdin's projections in the DFT code, Ir's d orbitals hold 8.05 electrons, and dxy + dx²−y² − (dxz + dyz)/2 − dz² is +0.02, with z along the axis of Vzz. These counts move charge from anions to cations, so they compare only between sites with like neighbours, and to about 0.03 electron. A positive imbalance makes Vzz more positive, but uneven p orbitals, which aren't counted, often outweigh it.", "The gradient at Ir is less sure than the known error says.", "At Sr and Ga, a coarser mesh of k-points may change the gradient by up to a quarter, or by 0.04 × 10²¹ V/m² where it is small."]}, "run_times": {"this_property": ["r²SCAN single point with electric field gradients (9 atoms, 2,688 k-points): 69 s on 4 vCPUs (Intel Xeon).", "r²SCAN single point with electric field gradients on a coarser k-mesh as a check (9 atoms, 1,188 k-points): 64 s on 4 vCPUs (Intel Xeon).", "r²SCAN single point (9 atoms, 576 k-points): 20 s on 4 vCPUs (AMD EPYC).", "Together these used 10 vCPU-minutes."]}}